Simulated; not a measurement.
{"formula": "YFe2SiC", "space_group": "Cmcm", "property": "Bader charges", "method": {"name": "r²SCAN, with Bader's analysis of the density", "program": "our DFT code", "known_error": "In our tests on over 100 crystals, our DFT code's and VASP's mean charges of an element differed by 0.01 e in the median, and by about 0.3 e at most, in perchlorates, where our DFT code's match a calculation with all the electrons."}, "notes": ["A Bader charge is not an oxidation state: in a salt it's usually smaller, and in an alloy it also counts how the atoms share the space.", "Our own script averages the atoms' charges, and gives any maximum of the density on a bond between two like atoms of a non-metal or metalloid to those atoms.", "Electrons between the atoms, as in an electride, count as an atom's unless the density has a maximum there.", "The remaining notes are on the crystal's structure and ground state.", "r²SCAN can give a metal moments that are too large, or that the real one lacks, and can choose the wrong order."], "structure": {"cell": {"a": 3.607, "b": 10.672, "c": 7.05}, "sites": [["Y", "4c", 0, 0.4579, 0.25], ["Fe", "8f", 0, 0.1665, 0.0548], ["Si", "4c", 0, 0.7332, 0.25], ["C", "4a", 0, 0, 0]], "relaxed_in": "r²SCAN", "starting_structure": "a calculated one from the Materials Project"}, "values": {"mean_charges_e": {"Y": 1.81, "Fe": 0.15, "Si": -0.59, "C": -1.51}, "mean_basin_volumes_Å3": {"Y": 13.4, "Fe": 12.3, "Si": 16.5, "C": 13.3}}, "ground_state": {"method": "r²SCAN", "program": "our DFT code", "energy_above_hull_meV_per_atom": 0, "magnetic_order": "antiferromagnetic"}, "run_times": {"this_property": ["Our DFT code, r²SCAN single point with Bader charges (20 atoms, 336 k-points, spin-polarised): 78 s on 16 vCPUs (AMD EPYC)."]}}